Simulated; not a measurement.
{"step": "cyclo[CCCH2CH2CHCHCH2CH2]* + O* → cyclo[CCCH2CH2CCHCH2CH2]* + OH*", "face": "Ir(100)", "about": "Part of a network of reactions for the thermal atomic layer deposition of Ir on itself. The slab was cut from the crystal at rev-vdW-DF2's lattice (a = 3.859 Å), and is 7.7 Å thick, with its lowest 60% of atoms held. In rev-vdW-DF2 its surface energy is 22% above that of the lowest face that was tried, (111). In rev-vdW-DF2's tests of this slab with Cl, CO and an adatom, a finer k-mesh than the energies' moved an energy of adsorption by up to 0.009 eV (0.5%), a wider cell (where the site was the same) by 0.02 eV (0.9%), and more held layers by 0.06 eV (3.3%), where the percentages are of those energies' mean size. This face is as it was cut. A real clean Ir(100) takes on a denser, nearly hexagonal top layer, which many adsorbates undo, and which wasn't calculated.", "method": "Plane-wave PAW DFT in our DFT code. rev-vdW-DF2 made the structures and vibrations, from starts that learned potentials proposed, and r²SCAN+rVV10, optB88-vdW and RPBE are single points on those structures. optB88-vdW is close kin to rev-vdW-DF2, so their agreement shows little, and RPBE has no dispersion, so it binds large fragments too weakly. A star marks what is adsorbed. Each fragment is alone in its cell on a clean face, where a film that grows is crowded and rough. Energies are electronic, with no zero-point energy unless they say so. The slab is Ir80, with its lowest 48 atoms held, in a cell of 1.19 nm² by 25 Å, with a dipole correction. Its k-mesh is 2×2 shifted for structures and 3×3 shifted for energies, which are extrapolated from a Gaussian smearing of 0.2 eV. Each energy had a search for lower electronic states. rev-vdW-DF2's also tested for a magnet, and the other methods have spin only where it found one. Wavenumbers are with the slab held still, so by the reduced mass the stretch of a bond to one of its atoms is too low, by up to about half where that atom is much the lighter. Reactants and products are each at their lowest found, and apart, from runs that aren't among those timed here. Atoms count as bonded within 1.22 times the sum of their covalent radii plus 0.1 Å, and hollows of different stacking aren't told apart.", "search": "The learned potential PET-MAD began 18 scans and 40 guesses with the bonds half made, and refined the lowest, which it also tried at 24 other places. Another learned potential climbed from 32 copies of the lowest tops. DFT tried 4 of the lowest paths, and a lower one may exist. Moves between sites and conformers are taken to be faster than the step. One calculator jumped between all these structures, which is the likely cause of any warning on its trajectory's energy.", "known_errors": ["Against 15 barriers of small molecules on Ru, Rh, Ir and NiAl, derived from measurements (three are those of functionals that match molecular beams, one of them RPBE), the mean absolute error was 0.41 eV (46% of the mean size) in rev-vdW-DF2, 0.50 (55%) in r²SCAN+rVV10, 0.35 (39%) in optB88-vdW and 0.16 (18%) in RPBE. On average rev-vdW-DF2 put the 7 from the gas 0.56 eV (77%) too low, the 5 splittings on the surface 0.29 eV (31%) too low and the 3 recombinations 0.28 eV (22%) too high. In rev-vdW-DF2, 29 differences between them of over 0.2 eV (0.87 on average) were 58% off, and 86% had the right sign. So rev-vdW-DF2 missed our pass mark (0.2 eV and 25%, with differences under 50% off and 85% right in sign). RPBE met it. Trends between faces are barely tested. No measured case had a halogen, a precursor or a large ligand, or was on Mo or a silicide.", "A random 162 steps were searched again on PET-MAD alone, about three times as hard and from another seed. In rev-vdW-DF2 its top was over 0.1 eV lower (about 14% of a typical barrier) in 24, and that much higher in 11. Only 10 of the lower ones were converged saddles that lead to the products, and those were at most 0.5 eV lower.", "As a test of the program alone, VASP made r²SCAN+rVV10 single points on the same structures for 1099 steps of smaller fragments without spin. Its barriers differed from our DFT code's by a mean 0.004 eV (0.6% of their mean size), and by at most 0.03."], "outcome": "The top is a saddle that was converged on DFT's forces, with a negative curvature along its mode. DFT relaxations from its two sides gave the structures before and after it. Those could stop at 0.05 eV/Å, so either may be a shelf and no true minimum.", "top_above_the_reactants_eV": {"rev-vdW-DF2": 1.07, "r²SCAN+rVV10": 1.08, "optB88-vdW": 1.07, "RPBE": 1.09, "range": "0.02 eV, 2% of their mean size (0.01 eV without RPBE)"}, "reaction_energy_eV": {"rev-vdW-DF2": -0.47, "r²SCAN+rVV10": -0.65, "optB88-vdW": -0.46, "RPBE": -0.52, "range": "0.19 eV, 36% of their mean size (0.19 eV without RPBE)", "signs": "agree"}, "rates": {"about": "By transition-state theory, at kT/h over the highest in free energy of the top and the two sides, with no tunnelling, diffusion or count of equivalent paths. Where two fragments meet, a constant is per site, and is to be multiplied by both coverages. The adsorbate's atoms vibrate harmonically on a rigid slab, with imaginary modes and those under 50 cm⁻¹ raised to that, which understates the entropy of what is loosely bound.", "°C": [200, 300, 400], "forward": {"rev-vdW-DF2_zero_point_change_to_the_top_eV": -0.11, "rev-vdW-DF2_prefactor_over_the_top_at_300_°C_per_s": "4.6e+12", "log10_rate_constant_per_s": {"rev-vdW-DF2": [2.4, 4.2, 5.5], "r²SCAN+rVV10": [2.2, 4.1, 5.4], "optB88-vdW": [2.4, 4.3, 5.5], "RPBE": [2.2, 4.1, 5.4], "range": [0.2, 0.2, 0.1], "range_without_RPBE": [0.2, 0.2, 0.1]}}, "backward": {"rev-vdW-DF2_zero_point_change_to_the_top_eV": -0.16, "rev-vdW-DF2_prefactor_over_the_top_at_300_°C_per_s": "3.2e+12", "log10_rate_constant_per_s": {"rev-vdW-DF2": [-2.2, 0.4, 2.2], "r²SCAN+rVV10": [-4.3, -1.3, 0.7], "optB88-vdW": [-2.1, 0.5, 2.3], "RPBE": [-2.9, -0.2, 1.7], "range": [2.2, 1.8, 1.6], "range_without_RPBE": [2.2, 1.8, 1.6]}}}, "in_rev-vdW-DF2": {"apart": {"cyclo[CCCH2CH2CHCHCH2CH2]*": "C to 2 Ir (×2); C to 1 Ir (×2)", "O*": "O to 2 Ir", "cyclo[CCCH2CH2CCHCH2CH2]*": "C to 2 Ir (×3); C to 1 Ir", "OH*": "O to 2 Ir"}, "along_the_path": {"before": {"eV_against_the_top_on_the_structures_mesh": -0.57, "parting_C9–H10_Å": 1.08, "forming_H10–O19_Å": 1.79, "bonded": "C to 2 Ir (×2); C to 1 Ir (×2); O to 2 Ir"}, "top": {"eV_against_the_top_on_the_structures_mesh": 0.0, "parting_C9–H10_Å": 1.39, "forming_H10–O19_Å": 1.13, "bonded": "C to 2 Ir (×2); C to 1 Ir (×2); O to 2 Ir"}, "after": {"eV_against_the_top_on_the_structures_mesh": -0.14, "parting_C9–H10_Å": 1.97, "forming_H10–O19_Å": 0.98, "bonded": "C to 2 Ir (×2); C to 1 Ir (×2); O to 2 Ir"}}, "at_the_top": {"bonds_to_the_slab_Å": {"C1–Ir(s)": [2.0, 2.26], "C2–Ir(s)": [2.06, 2.17], "C9–Ir(s)": [2.02], "C11–Ir(s)": [2.2], "O19–Ir(s)": [2.01, 2.08]}, "own_bonds_Å": {"C1–C2": 1.45, "C2–C3": 1.52, "C3–C6": 1.56, "C6–C9": 1.53, "C9–H10": 1.39, "C9–C11": 1.48, "C11–C13": 1.55, "C1–C16": 1.53, "C13–C16": 1.55}, "bader_charge_e": -0.91, "bader_charges_e": {"C1": -0.23, "C2": -0.22, "C3": 0.04, "C6": 0.04, "C9": -0.24, "C11": -0.1, "C13": 0.03, "C16": 0.04, "O19": -0.85}, "work_function_eV": {"clean": 5.81, "with_it": 4.59}, "d_band_centre_of_the_bonded_atoms_when_clean_eV": -2.02, "largest_move_of_a_slab_atom_Å": 0.33, "wavenumbers_cm-1": "918i 132 155 166 183 240 274 323 329 339 365 376 440 457 514 544 556 615 698 730 772 803 816 848 876 930 949 956 976 1007 1043 1090 1117 1140 1142 1159 1176 1201 1218 1243 1258 1277 1284 1308 1368 1411 1422 1441 2523 2910 2921 2931 2937 2948 2953 2974 2998", "structure_Å": "C1 0.00 0.00 1.61; C2 -0.99 -1.05 1.65; C3 -1.07 -1.86 2.93; H4 -1.44 -1.22 3.75; H5 -1.79 -2.68 2.81; C6 0.34 -2.43 3.27; H7 0.75 -2.01 4.21; H8 0.24 -3.52 3.43; C9 1.33 -2.21 2.13; H10 1.77 -3.51 1.92; C11 2.59 -1.44 2.19; H12 3.42 -1.93 2.73; C13 2.34 -0.01 2.73; H14 2.79 0.09 3.73; H15 2.89 0.75 2.10; C16 0.85 0.40 2.81; H17 0.40 0.01 3.74; H18 0.81 1.50 2.89; O19 1.92 -4.54 1.50; Ir(s) 0.57 -1.77 0.31; Ir(s) 0.48 1.09 0.00; Ir(s) -2.21 -1.62 0.08; Ir(s) 3.25 -1.60 0.09; Ir(s) 0.44 -4.47 0.05; Ir(s) 3.33 -4.42 0.07"}}, "run_times": ["a search for a fragment's poses with the learned potential PET-MAD (98 atoms): 687 s on 16 vCPUs (AMD EPYC).", "a search for a step's saddles with the learned potential PET-MAD (99 atoms): 1,647 s on 16 vCPUs (AMD EPYC).", "rev-vdW-DF2 search for a saddle and its ends in our DFT code, with the learned potential PET-MAD choosing the steps, 2 runs (99 atoms): 717 to 1,291 s each on 16 vCPUs (AMD EPYC).", "rev-vdW-DF2 relaxation of a slab in our DFT code (80 atoms): 58 s on 16 vCPUs (Intel Xeon).", "rev-vdW-DF2 single point on a slab in our DFT code, with a search for lower electronic states, 3 runs (80 to 99 atoms): 29 to 641 s each on 16 vCPUs (AMD EPYC).", "r²SCAN+rVV10 single point on a slab in our DFT code, with a search for lower electronic states, 2 runs (80 to 99 atoms): 193 to 241 s each on 16 vCPUs (AMD EPYC).", "optB88-vdW single point on a slab in our DFT code, with a search for lower electronic states, 2 runs (80 to 99 atoms): 49 to 137 s each on 16 vCPUs (AMD EPYC, Intel Xeon).", "RPBE single point on a slab in our DFT code, with a search for lower electronic states, 2 runs (80 to 99 atoms): 56 to 161 s each on 16 vCPUs (AMD EPYC, Intel Xeon).", "searches for saddles and their ends with a learned potential, and not DFT (99 atoms): 22 s on one shared H100.", "rev-vdW-DF2 force constants of an adsorbate by finite differences in our DFT code, 4 runs (99 atoms): 750 to 2,001 s each on 16 vCPUs (AMD EPYC, Intel Xeon)."]}